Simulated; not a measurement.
{"title": "The resistivity that dilute Si adds to Ni2Al3", "method": "Plane-wave PAW DFT in our DFT code, at 570 eV with a Fermi–Dirac smearing of 0.1 eV. In a small cell of 90 sites, r²SCAN relaxed each defect from one or more shaken starts with no symmetry, and the lowest end was searched for lower electronic and magnetic states in each functional but LAK, which is run without spin, and only where r²SCAN finds no moment. A moment that gains under 0.01 eV is dropped. That form, and up to two within 0.2 eV of it, were then relaxed with their symmetry held in a large cell of 180 sites at the crystal's own lattice, which chose between them. The resistivity is that of a lone defect in the infinite metal, to all orders in the large cell's self-consistent potential (on 3×3×3 k-points), and is averaged over its equivalent sites and orientations. One at.% is one defect for each 100 of the crystal's atoms. Between the sites, a separate search in that small cell began from the host's own relaxed interstitials, with the guest in the place of a neighbouring host atom. Up to five of its lowest new ends were further starts, and were ranked in the large cell too. One is taken if it's lower by about 0.02 eV or more. PBEsol, RPBE and LAK take the same structure, scaled to their own volume of the crystal. It's the cold, dilute limit, with no phonons, clusters or Kondo effect, and with no spin–orbit coupling unless that is named.", "our tests": "In our r²SCAN tests on about ten symmetric defects in six good metals, a denser mesh or a smearing of 0.04 eV changed the resistivity by at most 2%, and a cell of half the size by at most 4% (or 5% for one very weak scatterer). On 28 impurities' places, about twice as many fresh starts of the same kinds found nothing lower by more than about 0.01 eV, but other kinds of start often did. The functionals' spread is no bound on the error. Every guest between the sites also had a separate search, which began with it in a host atom's place. That found a lower form for about one in twelve, all in compounds, and their records give that form or tell of it. About half of all the guests between the sites also had a wider search in VASP, which led to a form lower than ours for about 4% of them, so some of the rest probably have one too. Where H, B, C, N, O, F, P, S, Cl or Ar stands for a host atom, it was also searched from farther off that site. That found a lower form or pair at about one site in five, as their records say. Other guests had that search only in a few roomy hosts. About 600 of the searched sites also had a wider search in VASP, which led to a still lower form or pair at about 4% of them, so some of the rest probably have one too.", "lab check": "This method passed its lab check on elemental metals. The main method differed from the measured residual resistivities of 67 solutes and vacancies, in 12 elemental metals, by 30% on average, where our limit for passing is 35%. The 6 vacancies were off by a factor of 1.6 on average (5 too high), and the 12 solutes in cobalt by a factor of 1.6 on average (11 too low). The worst was a magnetic solute, too low by a factor of 4.9 in r²SCAN, but within a quarter in three other functionals. The main method differed from 6 less certain values, among them Ru's only two, by a factor of 2.3 on average. We found no measurement for Rh, Ir or a compound.", "host": {"formula": "Ni2Al3", "structure": "D513", "space group": "P-3m1 (164)", "a, b and c in r²SCAN, Å": [4.006, 4.006, 4.866]}, "defects": [{"defect": "Si as an extra atom that has pushed Al off its site", "the added resistivity in the dilute limit, in µΩ·cm per at.%, as a mean over directions": {"r²SCAN": 7.27, "PBEsol": 6.66, "RPBE": 6.86, "LAK": 8.05}, "the methods' range, as % of their mean": 19, "that resistivity along each axis, in r²SCAN": {"a": 5.6, "c": 10.6}, "that resistivity from the small cell, in r²SCAN": {"relaxed": 7.41}, "the relaxed defect, in r²SCAN": {"nearest atoms' distances from it, Å (and those of their sites in the perfect crystal)": ["3 Ni at 2.30 (2.36)", "3 Ni at 2.39 (2.51)", "1 Al at 2.65 (0.27)", "3 Al at 2.76 (2.73)"], "largest move of a host atom, Å": 2.39, "its distance from the nearest site, which is Al's, Å": 0.27, "host atoms that moved over 1 Å": ["Al by 2.39 Å, to 2.39 Å from the nearest site, which is its own"], "swelling of the crystal at a fixed number of sites, Å³, from the stress": 4.6, "Bader charge, e": 0.0, "host atoms' median Bader charges, e": {"Ni": -2.76}}, "search": {"starts": 3, "of which ended in this form": 1, "next lowest ends, in r²SCAN": [{"eV higher, in the large cell": 0.11, "nearest atoms": {"Ni": 5, "Al": 4}, "shortest distance, Å": 2.32}, {"eV higher, in the large cell": 0.73, "nearest atoms": {"Ni": 3, "Al": 8}, "shortest distance, Å": 2.47}]}, "doubts": ["Some of these results are doubtful; see the notes after them."], "notes_on_the_results": {"doubts": ["A host atom has moved 2.39 Å from its site, so the method is less reliable for it.", "In r²SCAN the pair of the guest and the pushed atom is hardly bound, if at all, as its energy is -0.01 eV against two separate defects, Si on the Al site 1a and an extra Al atom.", "In LAK the program warns that the defect's disturbance fills the supercell."]}}, {"defect": "Si on the Al site 1a", "the added resistivity in the dilute limit, in µΩ·cm per at.%, as a mean over directions": {"r²SCAN": 1.47, "PBEsol": 1.39, "RPBE": 1.45, "LAK": 1.36}, "the methods' range, as % of their mean": 8, "that resistivity along each axis, in r²SCAN": {"a": 1.0, "c": 2.4}, "that resistivity from the small cell, in r²SCAN": {"relaxed": 1.5, "with the host's atoms left on their sites": 1.6}, "the relaxed defect, in r²SCAN": {"nearest atoms' distances from it, Å (and those of their sites in the perfect crystal)": ["6 Ni at 2.35 (2.42)", "6 Al at 2.89 (2.88)"], "largest move of a host atom, Å": 0.07, "swelling of the crystal at a fixed number of sites, Å³, from the stress": -3.1, "Bader charge, e": 0.14, "host atoms' median Bader charges, e": {"Ni": -2.75}}, "search": {"starts": 1}}, {"defect": "Si on the Al site 2d", "the added resistivity in the dilute limit, in µΩ·cm per at.%, as a mean over directions": {"r²SCAN": 1.68, "PBEsol": 1.56, "RPBE": 1.63, "LAK": 1.63}, "the methods' range, as % of their mean": 7, "that resistivity along each axis, in r²SCAN": {"a": 1.33, "c": 2.37}, "that resistivity from the small cell, in r²SCAN": {"relaxed": 1.7, "with the host's atoms left on their sites": 1.82}, "the relaxed defect, in r²SCAN": {"nearest atoms' distances from it, Å (and those of their sites in the perfect crystal)": ["1 Ni at 2.36 (2.41)", "1 Ni at 2.38 (2.46)", "3 Ni at 2.45 (2.51)", "3 Al at 2.72 (2.73)", "3 Al at 2.89 (2.87)"], "largest move of a host atom, Å": 0.08, "swelling of the crystal at a fixed number of sites, Å³, from the stress": -3.4, "Bader charge, e": -0.2, "host atoms' median Bader charges, e": {"Ni": -2.75}}, "search": {"starts": 1}}, {"defect": "Si on the Ni site", "the added resistivity in the dilute limit, in µΩ·cm per at.%, as a mean over directions": {"r²SCAN": 12.6, "PBEsol": 11.4, "RPBE": 11.5, "LAK": 12.0}, "the methods' range, as % of their mean": 10, "that resistivity along each axis, in r²SCAN": {"a": 9.56, "c": 18.6}, "that resistivity from the small cell, in r²SCAN": {"relaxed": 12.9, "with the host's atoms left on their sites": 20.2}, "the relaxed defect, in r²SCAN": {"nearest atoms' distances from it, Å (and those of their sites in the perfect crystal)": ["1 Al at 2.49 (2.35)", "3 Al at 2.55 (2.40)", "3 Ni at 2.56 (2.68)", "1 Al at 2.57 (2.52)", "3 Al at 2.71 (2.55)"], "largest move of a host atom, Å": 0.17, "distance from the site's middle, Å": 0.07, "swelling of the crystal at a fixed number of sites, Å³, from the stress": 5.8, "Bader charge, e": -1.95, "host atoms' median Bader charges, e": {"Ni": -2.77}}, "search": {"starts": 1}}], "where it sits": {"about": "Each place's energy over the lowest one's, in eV, with any host atom that it replaces returned to the crystal. Vibrations are left out, and this doesn't say how much dissolves. The energies depend on the host's chemical potentials, and are given at the two outer bounds, where one of its own point defects costs nothing. A compound that forms a second phase first can stop an eV or more short of either. A functional is left out if those defects lack it, or if in it they would form by themselves. A place that is lowest at both bounds is lowest at any composition, and otherwise these don't settle it.", "at the bound that is rich in Ni": {"as an extra atom that has pushed Al off its site": {"r²SCAN": 1.07, "PBEsol": 0.97, "RPBE": 1.0}, "on the Al site 1a": {"r²SCAN": 0.0, "PBEsol": 0.0, "RPBE": 0.0}, "on the Al site 2d": {"r²SCAN": 0.02, "PBEsol": 0.05, "RPBE": 0.03}, "on the Ni site": {"r²SCAN": 1.61, "PBEsol": 1.5, "RPBE": 1.43}}, "at the bound that is rich in Al": {"as an extra atom that has pushed Al off its site": {"r²SCAN": 0.44, "PBEsol": 0.39, "RPBE": 0.47}, "on the Al site 1a": {"r²SCAN": 0.03, "PBEsol": 0.03, "RPBE": 0.06}, "on the Al site 2d": {"r²SCAN": 0.05, "PBEsol": 0.08, "RPBE": 0.09}, "on the Ni site": {"r²SCAN": 0.0, "PBEsol": 0.0, "RPBE": 0.0}}, "halfway between those": {"as an extra atom that has pushed Al off its site": {"r²SCAN": 0.74, "PBEsol": 0.66, "RPBE": 0.71}, "on the Al site 1a": {"r²SCAN": 0.0, "PBEsol": 0.0, "RPBE": 0.0}, "on the Al site 2d": {"r²SCAN": 0.02, "PBEsol": 0.05, "RPBE": 0.03}, "on the Ni site": {"r²SCAN": 0.79, "PBEsol": 0.73, "RPBE": 0.68}}}, "series": ["The resistivity of Si between the sites in conductors for wiring", "The resistivity of foreign atoms between the sites of Ni2Al3", "The resistivity of Si in place of an atom in conductors for wiring", "The resistivity of foreign atoms on the Al site 1a of Ni2Al3", "The resistivity of foreign atoms on the Al site 2d of Ni2Al3", "The resistivity of foreign atoms on the Ni site of Ni2Al3"], "structures, in r²SCAN": {"crystal": {"primitive vectors, Å": [[4.0062, 0.0, 0.0], [-2.0031, 3.4695, 0.0], [0.0, 0.0, 4.866]], "atoms, Å": ["Al 0 0 0", "Al 0 2.313 3.1547", "Al 2.0031 1.1565 1.7113", "Ni 0 2.313 0.7111", "Ni 2.0031 1.1565 4.1549"], "supercell, in primitive vectors": [[0, 0, 3], [2, 4, 1], [-2, 2, -1]]}, "Si as an extra atom that has pushed Al off its site": {"place in the crystal, Å": [-6.009, 3.47, -4.601], "nearest atoms, from there": ["Si 0 0 0", "Ni 0 2.256 0.455", "Ni -1.954 -1.128 0.455", "Ni 1.954 -1.128 0.455", "Ni 1.875 1.082 -1.018", "Ni 0 -2.165 -1.018", "Ni -1.875 1.082 -1.018", "Al 0 0 -2.653", "Al 2.026 1.17 1.459", "Al 0 -2.34 1.459", "Al -2.026 1.17 1.459", "Al 0 2.491 -1.969", "Al -2.157 -1.245 -1.969", "Al 2.157 -1.245 -1.969", "Al 0 2.308 2.901", "Al -1.999 -1.154 2.901", "Al 1.999 -1.154 2.901", "Al -2.005 3.455 -0.252", "Al 3.994 0.009 -0.252", "Al 2.005 3.455 -0.252", "Al -1.99 -3.463 -0.252", "Al -3.994 0.009 -0.252", "Al 1.99 -3.463 -0.252", "Al 2.128 1.229 -3.45", "Al 0 -2.457 -3.45", "Al -2.128 1.229 -3.45"]}, "Si on the Al site 1a": {"place in the crystal, Å": [0.0, 0.0, 0.0], "nearest atoms, from there": ["Si 0 0 0", "Ni 0 2.245 0.704", "Ni 1.944 1.123 -0.704", "Ni 1.944 -1.123 0.704", "Ni -1.944 -1.123 0.704", "Ni 0 -2.245 -0.704", "Ni -1.944 1.123 -0.704", "Al 2.006 1.158 1.727", "Al 0 2.316 -1.727", "Al 2.006 -1.158 -1.727", "Al 0 -2.316 1.727", "Al -2.006 -1.158 -1.727", "Al -2.006 1.158 1.727", "Al 0 2.311 3.162", "Al 2.001 1.155 -3.162", "Al 2.001 -1.155 3.162", "Al -2.001 -1.155 3.162", "Al 0 -2.311 -3.162", "Al -2.001 1.155 -3.162", "Al 3.994 0 0", "Al 1.997 3.459 0", "Al -1.997 3.459 0", "Al 1.997 -3.459 0", "Al -1.997 -3.459 0", "Al -3.994 0 0"]}, "Si on the Al site 2d": {"place in the crystal, Å": [0.0, 2.313, 3.155], "nearest atoms, from there": ["Si 0 0 0.016", "Ni 0 0 -2.365", "Ni 0 0 2.379", "Ni 1.953 -1.128 0.976", "Ni 0 2.256 0.976", "Ni -1.953 -1.128 0.976", "Al 1.999 -1.154 -1.432", "Al 0 2.309 -1.432", "Al -1.999 -1.154 -1.432", "Al 2.017 1.165 1.719", "Al 0 -2.329 1.719", "Al -2.017 1.165 1.719", "Al 2.005 1.157 -3.158", "Al 0 -2.315 -3.158", "Al -2.005 1.157 -3.158", "Al 4.013 0.004 -0.001", "Al 2.01 3.473 -0.001", "Al -2.01 3.473 -0.001", "Al 2.003 -3.478 -0.001", "Al -2.003 -3.478 -0.001", "Al -4.013 0.004 -0.001", "Al 2.004 -1.157 3.414", "Al 0 2.314 3.414", "Al -2.004 -1.157 3.414", "Ni 1.998 -1.153 -3.851", "Ni 0 2.307 -3.851", "Ni -1.998 -1.153 -3.851"]}, "Si on the Ni site": {"place in the crystal, Å": [0.0, 2.313, 0.711], "nearest atoms, from there": ["Si 0 0 -0.074", "Al 0 0 2.495", "Al 0 0 -2.565", "Al 2.116 1.221 -0.815", "Al 0 -2.443 -0.815", "Al -2.116 1.221 -0.815", "Ni 1.915 -1.106 -1.359", "Ni 0 2.212 -1.359", "Ni -1.915 -1.106 -1.359", "Al 2.135 -1.233 1.041", "Al 0 2.465 1.041", "Al -2.135 -1.233 1.041", "Ni 4.008 -0.002 0", "Ni 2.002 3.472 0", "Ni -2.002 3.472 0", "Ni 2.006 -3.47 0", "Ni -2.006 -3.47 0", "Ni -4.008 -0.002 0", "Ni 1.993 -1.151 3.424", "Ni 0 2.301 3.424", "Ni -1.993 -1.151 3.424", "Al 2.022 -1.167 -3.867", "Al 0 2.334 -3.867", "Al -2.022 -1.167 -3.867", "Al 4.004 -2.312 -0.738", "Al 0 4.624 -0.738", "Al -4.004 -2.312 -0.738"]}}, "run_times": ["r²SCAN relaxation of the perfect crystal in our DFT code (5 atoms): 13 s on 8 vCPUs (AMD EPYC).", "r²SCAN relaxations from several starts, without symmetry, in our DFT code, 6 runs (90 to 91 atoms): 302 to 1,640 s each on 16 vCPUs (AMD EPYC, Intel Xeon).", "r²SCAN relaxation in our DFT code, 6 runs (180 to 181 atoms): 84 to 528 s each on 16 vCPUs (AMD EPYC, AMD EPYC 9755, Intel Xeon, Intel Xeon 6975P-C, Intel Xeon Platinum 8259CL).", "r²SCAN search for lower electronic states in our DFT code, 4 runs (90 to 91 atoms): 371 to 1,123 s each on 16 vCPUs (AMD EPYC, Intel Xeon, Intel Xeon Platinum 8259CL, Intel Xeon Platinum 8488C).", "PBEsol stresses of the perfect crystal, for its volume, in our DFT code (5 atoms): 15 s on 8 vCPUs (AMD EPYC).", "PBEsol search for lower electronic states in our DFT code, 4 runs (90 to 91 atoms): 169 to 215 s each on 16 vCPUs (AMD EPYC 9755, Intel Xeon, Intel Xeon 6975P-C).", "RPBE stresses of the perfect crystal, for its volume, in our DFT code (5 atoms): 14 s on 8 vCPUs (AMD EPYC).", "RPBE search for lower electronic states in our DFT code, 4 runs (90 to 91 atoms): 253 to 361 s each on 16 vCPUs (AMD EPYC, AMD EPYC 9755, Intel Xeon, Intel Xeon 6975P-C).", "r²SCAN residual resistivity in our DFT code, 11 runs (90 to 181 atoms): 54 to 439 s each on 16 vCPUs (AMD EPYC, AMD EPYC 9755, AMD EPYC 9R45, Intel Xeon, Intel Xeon 6975P-C).", "PBEsol residual resistivity in our DFT code, 4 runs (180 to 181 atoms): 147 to 349 s each on 16 vCPUs (AMD EPYC, Intel Xeon, Intel Xeon 6975P-C).", "RPBE residual resistivity in our DFT code, 4 runs (180 to 181 atoms): 226 to 372 s each on 16 vCPUs (Intel Xeon, Intel Xeon 6975P-C, Intel Xeon Platinum 8488C).", "LAK stresses of the perfect crystal, for its volume, in our DFT code (5 atoms): 19 s on 8 vCPUs (AMD EPYC).", "LAK residual resistivity in our DFT code, 4 runs (180 to 181 atoms): 227 to 1,013 s each on 16 vCPUs (Intel Xeon, Intel Xeon 6975P-C).", "r²SCAN single point on the perfect supercell in our DFT code, 2 runs (90 to 180 atoms): 17 to 19 s each on 16 vCPUs (AMD EPYC).", "PBEsol single point on the perfect supercell in our DFT code (180 atoms): 18 s on 16 vCPUs (AMD EPYC).", "RPBE single point on the perfect supercell in our DFT code (180 atoms): 15 s on 16 vCPUs (AMD EPYC).", "r²SCAN stresses of the perfect crystal, for its volume, in our DFT code (5 atoms): 42 s on 8 vCPUs (Intel Xeon)."]}